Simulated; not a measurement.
{"formula": "C6H22N4OS3Sn", "space_group": "P-1", "property": "relaxed structure and formation energy", "method": {"name": "r²SCAN+rVV10", "program": "dft", "known_error": "On molecular and organic crystals with hydrogen in our tests, none with a Hubbard U, it put 14 formation energies 0.1 eV per atom below their measured enthalpies, and made volumes 5% too small, on average. Its competing phases and elements may have used any of our builds. Put on one zero, their energies agreed within 0.13 meV per atom in nine of ten, but about one magnetic run in fifty ended in another state."}, "notes": ["The values with spin–orbit coupling rest on a further run, with no atom moved. All the others leave it out.", "The hull is built from a list of measured and predicted phases of these elements, in the same method. Most of those were relaxed by a learned potential and then loosely by DFT, which in a few left the potential's cell as it was.", "The formation energy leaves out zero-point energy, which matters with so much hydrogen, and in our tests those of compounds rich in N–H bonds lay 0.06 to 0.19 eV per atom below their measured enthalpies.", "The cohesive energy is relative to free atoms, and not to free molecules.", "An organic compound can lie far above the hull and still keep, since its bonds change only over high barriers.", "The groups are judged by their atoms' distances, and leave out bonds to metals.", "A label such as N1 counts that element's sites, in the structure's order.", "Our list of phases has no other structure of this formula, so none was compared.", "In a crystal of molecules, the gap in r²SCAN+rVV10 was typically 35 to 45% narrower than by G₀W₀ in our tests."], "values": {"formation_energy_eV_per_atom": -0.3, "energy_above_hull_meV_per_atom": 76, "cohesive_energy_eV_per_atom": 3.88, "band_gap_eV": 3.36, "gap_is_direct": false, "least_direct_gap_eV": 3.38, "density_g_per_cm3": 1.8, "volume_Å3_per_atom": 9.51, "magnetic_order": "none", "formation_energy_with_spin_orbit_eV_per_atom": -0.3, "band_gap_with_spin_orbit_eV": 3.36, "least_direct_gap_with_spin_orbit_eV": 3.39, "covalent_groups_of_non_metals_per_formula_unit": {"C6H20N4": 1, "H2O": 1}, "dimensions_of_bonding": 0, "is_polar": false, "nearest_neighbours_Å": {"H–O": 0.97, "N–H": 1.02, "H–C": 1.09, "N–C": 1.46, "H–S": 2.22, "Sn–S": 2.34}, "neighbours": {"N1 and N2": "3 H at 1.03 to 1.06 Å and 1 C at 1.48 to 1.49 Å", "N3": "3 C at 1.46 Å", "N4": "2 H at 1.02 Å (103° apart) and 1 C at 1.47 Å", "H1, H2 and H7": "1 N at 1.04 Å, facing 1 S at 2.25 to 2.39 Å (N–H···S 158 to 169°)", "H3": "1 N at 1.04 Å, facing 1 S at 2.22 Å (N–H···S 158°)", "H4, H5, H8, H9, H10, H12, H13, H14, H16, H18, H21 and H22": "1 C at 1.09 to 1.10 Å", "H6, H17 and H20": "1 N at 1.02 to 1.03 Å, facing 1 S at 2.56 to 2.62 Å (N–H···S 143 to 155°)", "H11": "1 N at 1.06 Å, facing 1 N at 1.79 Å (N–H···N 156°)", "H15 and H19": "1 O at 0.97 to 0.98 Å, facing 1 S at 2.28 to 2.42 Å (O–H···S 175°)", "Sn": "4 S at 2.34 to 2.47 Å [SnS₄ tetrahedron, angles 94 to 121°]", "C1, C2, C3, C4, C5 and C6": "2 H at 1.09 to 1.10 Å (106 to 108° apart), 1 N at 1.46 to 1.49 Å and 1 C at 1.51 to 1.52 Å (N–C–C 110 to 113°)", "O": "2 H at 0.97 and 0.98 Å (105° apart)", "S1 and S2": "2 H at 2.22 to 2.28 Å (bonded to other atoms) and 1 Sn at 2.34 to 2.35 Å", "S3": "2 Sn at 2.46 and 2.47 Å (86° apart)"}, "shortest_distances_of_other_pairs_Å": {"Sn–Sn": 3.36}, "lowest_mixture_of_other_formulas": [{"formula": "(NH4)2S", "space_group": "Fm-3m", "share_of_atoms": 0.595, "formation_energy_eV_per_atom": -0.377, "structure_is_from": "OQMD"}, {"formula": "CH4", "space_group": "I-43m", "share_of_atoms": 0.203, "formation_energy_eV_per_atom": -0.258, "structure_is_from": "the Materials Project"}, {"formula": "C", "share_of_atoms": 0.122}, {"formula": "SnO2", "space_group": "P4_2/mnm", "share_of_atoms": 0.041, "formation_energy_eV_per_atom": -1.953, "structure_is_from": "the Materials Project"}, {"formula": "SnS2", "space_group": "P-3m1", "share_of_atoms": 0.041, "formation_energy_eV_per_atom": -0.521, "structure_is_from": "the Materials Project"}], "energy_above_that_mixture_meV_per_atom": 76}, "structure": {"cell": {"a": 7.637, "b": 9.603, "c": 10.702, "alpha": 90.39, "beta": 75.17, "gamma": 68.94}, "sites": [["N", "2i", 0.0072, 0.0379, 0.2029], ["N", "2i", 0.1085, 0.4642, 0.1786], ["N", "2i", 0.2031, 0.6416, 0.6902], ["N", "2i", 0.4134, 0.5668, 0.1503], ["H", "2i", 0.0076, 0.1212, 0.1417], ["H", "2i", 0.0011, 0.949, 0.1498], ["H", "2i", 0.0168, 0.5595, 0.1491], ["H", "2i", 0.0388, 0.7862, 0.5826], ["H", "2i", 0.0618, 0.5599, 0.3653], ["H", "2i", 0.1102, 0.3717, 0.1287], ["H", "2i", 0.1377, -0.0009, 0.2291], ["H", "2i", 0.1445, 0.3613, 0.3476], ["H", "2i", 0.1414, 0.9981, 0.6141], ["H", "2i", 0.2155, 0.5056, 0.5276], ["H", "2i", 0.2465, 0.4748, 0.1538], ["H", "2i", 0.253, 0.4135, 0.6639], ["H", "2i", 0.2929, 0.8942, 0.7073], ["H", "2i", 0.2928, 0.7385, 0.5183], ["H", "2i", 0.3424, 0.1065, 0.4325], ["H", "2i", 0.3063, 0.6018, 0.9177], ["H", "2i", 0.3469, 0.6565, 0.2205], ["H", "2i", 0.3083, 0.4375, 0.8424], ["H", "2i", 0.3892, 0.1719, 0.5463], ["H", "2i", 0.4222, 0.6158, 0.0661], ["H", "2i", 0.4512, 0.6744, 0.7155], ["H", "2i", 0.5035, 0.5007, 0.6296], ["Sn", "2i", 0.41, 0.0975, 0.8859], ["C", "2i", 0.0456, 0.4637, 0.3216], ["C", "2i", 0.1609, 0.9091, 0.6782], ["C", "2i", 0.1662, 0.5188, 0.6343], ["C", "2i", 0.1744, 0.7656, 0.6096], ["C", "2i", 0.3974, 0.5839, 0.7112], ["C", "2i", 0.3891, 0.5127, 0.8376], ["O", "2i", 0.3093, 0.2, 0.486], ["S", "2i", 0.0702, 0.2284, 0.9419], ["S", "2i", 0.3906, 0.8898, 0.3169], ["S", "2i", 0.4671, 0.8386, 0.9384]], "relaxed_in": "r²SCAN+rVV10", "before_relaxation": {"source": "a measured one from the Crystallography Open Database", "space_group": "P-1", "cell": {"a": 7.75, "b": 9.705, "c": 10.908, "alpha": 89.22, "beta": 75.27, "gamma": 67.4}, "sites": [["N", "2i", 0.011, 0.0316, 0.1957], ["N", "2i", 0.1048, 0.4536, 0.1775], ["N", "2i", 0.2014, 0.6527, 0.6934], ["N", "2i", 0.4012, 0.5673, 0.1603], ["H", "2i", 0.0016, 0.1073, 0.1472], ["H", "2i", 0.0101, 0.9551, 0.1521], ["H", "2i", 0.0204, 0.5388, 0.1599], ["H", "2i", 0.0523, 0.8032, 0.5915], ["H", "2i", 0.0748, 0.5138, 0.3603], ["H", "2i", 0.1029, 0.3764, 0.1354], ["H", "2i", 0.1213, 0.0029, 0.2184], ["H", "2i", 0.1319, 0.3413, 0.333], ["H", "2i", 0.1406, 0.9996, 0.6334], ["H", "2i", 0.1936, 0.5368, 0.5453], ["H", "2i", 0.2234, 0.4537, 0.1538], ["H", "2i", 0.2393, 0.4391, 0.6577], ["H", "2i", 0.2746, 0.8977, 0.7132], ["H", "2i", 0.2775, 0.7548, 0.5405], ["H", "2i", 0.325, 0.1182, 0.4603], ["H", "2i", 0.3264, 0.586, 0.9039], ["H", "2i", 0.334, 0.6424, 0.2214], ["H", "2i", 0.3386, 0.4412, 0.8332], ["H", "2i", 0.3737, 0.1732, 0.5407], ["H", "2i", 0.3932, 0.6165, 0.0911], ["H", "2i", 0.4456, 0.6669, 0.7126], ["H", "2i", 0.4845, 0.516, 0.638], ["Sn", "2i", 0.4097, 0.0964, 0.8862], ["C", "2i", 0.0513, 0.44, 0.3154], ["C", "2i", 0.1556, 0.9192, 0.6888], ["C", "2i", 0.1595, 0.5365, 0.6372], ["C", "2i", 0.1706, 0.7809, 0.6171], ["C", "2i", 0.3984, 0.5881, 0.71], ["C", "2i", 0.3999, 0.5118, 0.8313], ["O", "2i", 0.2961, 0.2001, 0.4974], ["S", "2i", 0.0734, 0.2318, 0.9403], ["S", "2i", 0.3942, 0.8991, 0.3126], ["S", "2i", 0.4632, 0.8424, 0.9466]]}}, "measured": ["Measured at an unlisted temperature: a = 7.750 Å, b = 9.705 Å, c = 10.908 Å, α = 89.22°, β = 75.27° and γ = 67.40° (Acta Crystallographica E, 2003; COD 2201831). The relaxed volume is 3.5% smaller. In the measured cell, the relaxed fractional coordinates put every atom but H within 0.23 Å of its measured place, and every H within 0.42 Å. A measured place of H is often rough, above all where it was found with X-rays, which hardly see H and put it too near the atom that it is bonded to."], "notes_on_the_results": {"notes": ["DFT reaches this structure both by itself and after a learned potential has taken the relaxation's first steps. No distortion of lower symmetry was looked for, except any that an order of spins or orbitals brings, so the crystal may be unstable against one.", "Through its 4 S, Sn shares an edge with 1 Sn. That count leaves out N, C and O.", "The strongest bonds, judged by their lengths, form separate C₆H₂₀N₄, Sn₂S₆ and H₂O groups, and the shortest contact between those is N–H at 1.79 Å. That joins two of one kind of part, and not parts of different kinds. Between atoms other than H it is N–N at 2.79 Å.", "The formation energy is relative to N₂ molecules, H₂ molecules, grey Sn, graphite, O₂ molecules and orthorhombic S₈.", "No moments survive from a start with parallel spins.", "The band gap is indirect, from a point near k = (0.11, 0.3, 0.41) to Γ. The least direct gap lies at Γ. Here k is in the reciprocal axes of the conventional cell."]}, "run_times": {"relaxation_and_ground_state": ["The learned potential PET-MAD, first guess at the structure, which DFT may not use (74 atoms): 67 s on 4 vCPUs (AMD EPYC).", "r²SCAN+rVV10 single point, 3 runs (74 atoms): from 13 s (18 k-points, spin-polarised) to 22 s (12 k-points, spin-polarised) on 16 vCPUs, summing to 49 s.", "r²SCAN+rVV10 relaxation, 3 runs (74 atoms): from 20 s to 34 s (both of those: 12 k-points, 13 steps) on 16 vCPUs, summing to 77 s.", "r²SCAN+rVV10 single point with band energies, 2 runs (74 atoms, 18 k-points): 19 s (bands at 53 k-points) and 88 s (bands at 95 k-points) on 16 vCPUs.", "r²SCAN+rVV10+SOC single point with band energies (74 atoms, 12 k-points, bands at 12 k-points): 28 s on 16 vCPUs (Intel Xeon).", "Together these used 74 vCPU-minutes."]}}